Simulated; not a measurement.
{"formula": "C4H7InO5", "space_group": "Cmcm", "property": "large polarons", "method": {"name": "r²SCAN+rVV10, by Fröhlich's model and Feynman's solution of it, from the band masses, the Born charges and the vibrations at Γ, with the response to a field in r²SCAN", "program": "dft", "known_error": "In our tests on six simple semiconductors and halides, the electrons' coupling lay within 20% of the value that follows from measurements in five (listed by Devreese, arXiv:cond-mat/0004497) and was half of it in CuCl (whose measured phonon we took from memory), and holes, edges of d or f bands and compounds of Pb, Bi or Po weren't tested."}, "notes": ["Spin–orbit coupling is left out. Where an edge is made of the levels of In, other than s levels, it can change that carrier's mass severalfold, and the other values change with the mass.", "Masses are in electron masses, at the polar phonons' energy from each band edge, and α is the Fröhlich coupling. The model leaves out short-range forces, which can trap a carrier whatever its α.", "Here k is in the reciprocal vectors of the cell that is given.", "The remaining notes are on the crystal's structure and ground state.", "The gap in r²SCAN+rVV10 is typically 20 to 30% too narrow, by our tests."], "caution": "Some of these results are doubtful; see the notes after them.", "values": {"electron_frohlich_coupling": null, "electron_polaron_binding_meV": null, "electron_polaron_mass_m_e": null, "hole_frohlich_coupling": null, "hole_polaron_binding_meV": null, "hole_polaron_mass_m_e": null, "mean_longitudinal_polar_phonon_meV": null}, "structure": {"cell": {"a": 14.525, "b": 6.527, "c": 7.29}, "sites": [["In", "4a", 0, 0, 0], ["H", "4c", 0, 0.3067, 0.25], ["H", "8g", 0.1811, 0.4272, 0.25], ["H", "16h", 0.2542, 0.4045, 0.6272], ["C", "8g", 0.1355, 0.7337, 0.25], ["C", "8g", 0.2122, 0.5799, 0.25], ["O", "4c", 0, 0.1596, 0.25], ["O", "16h", 0.1056, 0.2088, 0.5955]], "relaxed_in": "r²SCAN+rVV10", "starting_structure": "a measured one from the Crystallography Open Database"}, "ground_state": {"method": "r²SCAN+rVV10", "program": "dft", "energy_above_hull_meV_per_atom": 113, "magnetic_order": "none"}, "notes_on_the_results": {"notes": ["A vibration at Γ is imaginary, at 183i cm⁻¹, so the crystal would distort. That vibration's kinetic energy is 81% H and 15% O.", "ε∞ is 2.43. What follows is for the undistorted crystal, and leaves out any vibration that stays imaginary with the long wave's own field. By the others, 1/ε∞ − 1/ε₀, as a mean over directions, is 0.180. The longitudinal polar modes that screen most lie between 18 and 184 meV. One mean stands for them only roughly. Of all this, only ε∞ counts as a value.", "Electrons, at Γ: the conductivity mass is 0.78, and α uses ⟨√m⟩² = 0.79. Summed over the polar modes, α is 3.32, and with a mean phonon of 38 meV the length √(ħ/2mω) is 11.2 Å. The polaron is bound by 133 meV, and its mass is 1.6. None of these numbers for the electrons counts as a value, since the crystal would distort.", "Holes, at the zone-boundary point k = (1, 0, 0): the conductivity mass is 3.4, and α uses ⟨√m⟩² = 3.5. Summed over the polar modes, α is 7.12, and with a mean phonon of 38 meV the length √(ħ/2mω) is 5.3 Å. The polaron is bound by 318 meV, and its mass is 63. The polaron's binding and mass are unsure, since so strongly coupled a carrier may well trap itself and hop, which a large polaron's model doesn't describe. None of these numbers for the holes counts as a value, since the crystal would distort."]}, "run_times": {"this_property": ["r²SCAN+rVV10 finite-difference Γ-point phonons with their ground state (34 atoms, 36 k-points): 2.4 min on 16 vCPUs (AMD EPYC).", "r²SCAN DFPT permittivity and Born charges with their ground state (34 atoms, 36 k-points, further k-points of its own for the field's response): 13 s on 16 vCPUs (AMD EPYC).", "r²SCAN+rVV10 single point with band energies, 2 runs (34 atoms, 36 k-points, bands at 56 k-points): 13 s each on 16 vCPUs (AMD EPYC).", "Together these used 48 vCPU-minutes."]}}